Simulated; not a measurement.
{"formula": "Sr2Ni17", "space_group": "R-3m", "property": "Bader charges", "method": {"name": "r²SCAN, with Bader's analysis of the density", "program": "our DFT code", "known_error": "In our tests on over 100 crystals, our DFT code's and VASP's mean charges of an element differed by 0.01 e in the median, and by about 0.3 e at most, in perchlorates, where our DFT code's match a calculation with all the electrons."}, "notes": ["Sites are numbered by element in the order of the structure's list, and are given only where an element's atoms differ by 0.05 e or more.", "A Bader charge is not an oxidation state: in a salt it's usually smaller, and in an alloy it also counts how the atoms share the space.", "Our own script averages the atoms' charges, and gives any maximum of the density on a bond between two like atoms of a non-metal or metalloid to those atoms.", "Electrons between the atoms, as in an electride, count as an atom's unless the density has a maximum there.", "The remaining notes are on the crystal's structure and ground state.", "r²SCAN can give a metal moments that are too large, or that the real one lacks, and can choose the wrong order."], "values": {"mean_charges_e": {"Sr": 1.3, "Ni": -0.15}, "charges_of_unlike_sites_e": {"Ni1": 0.01, "Ni2": -0.18, "Ni3": -0.14, "Ni4": -0.22}, "mean_basin_volumes_Å3": {"Sr": 15.8, "Ni": 12.5}}, "structure": {"cell": {"a": 8.374, "c": 12.057}, "sites": [["Sr", "6c", 0, 0, 0.3443], ["Ni", "6c", 0, 0, 0.0965], ["Ni", "9d", 0.5, 0, 0.5], ["Ni", "18f", 0.2838, 0, 0], ["Ni", "18h", 0.1626, 0.8374, 0.1769]], "relaxed_in": "r²SCAN", "starting_structure": "a calculated one from the Alexandria database"}, "ground_state": {"method": "r²SCAN", "program": "our DFT code", "energy_above_hull_meV_per_atom": 42, "magnetic_order": "ferromagnetic"}, "run_times": {"this_property": ["Our DFT code, r²SCAN single point with Bader charges (19 atoms, 400 k-points, spin-polarised): 2.1 min on 16 vCPUs (Intel Xeon)."]}}